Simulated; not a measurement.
{"formula": "Fe2O(SO4)2·7H2O", "space_group": "P-1", "property": "relaxed structure and formation energy", "method": {"name": "r²SCAN+U+rVV10 (U = 2.5 eV on Fe)", "program": "dft", "known_error": "On molecular and organic crystals with hydrogen in our tests, none with a Hubbard U, it put 14 formation energies 0.1 eV per atom below their measured enthalpies, and made volumes 5% too small, on average. Its competing phases and elements may have used any of our builds. Put on one zero, their energies agreed within 0.13 meV per atom in nine of ten, but about one magnetic run in fifty ended in another state."}, "notes": ["The hull is built from a list of measured and predicted phases of these elements, in the same method. Most of those were relaxed by a learned potential and then loosely by DFT, which in a few left the potential's cell as it was.", "The energies of the metals with a U, and of O₂, F₂ and Cl₂, each have a shift that is fitted to measured formation enthalpies.", "The formation energy leaves out zero-point energy, which matters with so much hydrogen.", "A label such as Fe1 counts that element's sites, in the structure's order.", "The formation energy is relative to Fe's fitted energy, H₂ molecules, orthorhombic S₈ and O₂'s fitted energy.", "Our list of phases has no other structure of this formula, so none was compared.", "In our tests on oxides, the gap in r²SCAN with a U missed measured ones by 0.5 eV on average, and was about as often too wide as too narrow.", "r²SCAN+U+rVV10 can choose the wrong magnetic order, or give one to a crystal that really has none."], "structure": {"cell": {"a": 6.587, "b": 8.68, "c": 11.479, "alpha": 98.8, "beta": 95.7, "gamma": 90.13}, "sites": [["Fe", "2i", 0.1454, 0.4086, 0.4352], ["Fe", "2i", 0.2278, 0.4302, 0.7395], ["H", "2i", -0.0659, 0.2466, 0.7832], ["H", "2i", 0.0293, 0.8094, 0.4671], ["H", "2i", 0.0557, 0.86, 0.6055], ["H", "2i", 0.1113, 0.1336, 0.7355], ["H", "2i", 0.1683, 0.9056, 0.7967], ["H", "2i", 0.1947, 0.7937, 0.0528], ["H", "2i", 0.3111, 0.1209, 0.2807], ["H", "2i", 0.34, 0.3765, 0.9595], ["H", "2i", 0.3435, 0.9521, 0.7236], ["H", "2i", 0.3115, 0.876, 0.1739], ["H", "2i", 0.3808, -0.0097, 0.3548], ["H", "2i", 0.4523, 0.6507, 0.6811], ["H", "2i", 0.471, 0.3609, 0.1847], ["H", "2i", 0.4699, 0.6669, 0.1162], ["S", "2i", 0.0753, 0.3152, 0.1448], ["S", "2i", 0.4399, 0.7149, 0.4325], ["O", "2i", 0.0384, 0.1935, 0.4618], ["O", "2i", 0.0299, 0.5324, 0.8473], ["O", "2i", 0.0632, 0.8121, 0.912], ["O", "2i", 0.0468, 0.2368, 0.7313], ["O", "2i", 0.1166, 0.4937, 0.597], ["O", "2i", 0.1438, 0.2863, 0.2687], ["O", "2i", 0.1947, 0.9548, 0.7284], ["O", "2i", 0.259, 0.3241, 0.0838], ["O", "2i", 0.2598, 0.7746, 0.1297], ["O", "2i", 0.2865, 0.5907, 0.3828], ["O", "2i", 0.3427, 0.8636, 0.4621], ["O", "2i", 0.4037, 0.3951, 0.8891], ["O", "2i", 0.3964, 0.0293, 0.2803], ["O", "2i", 0.4091, 0.6281, 0.7558], ["O", "2i", 0.4164, 0.2739, 0.6579], ["O", "2i", 0.4429, 0.3306, 0.4597]], "relaxed_in": "r²SCAN+U+rVV10 (U = 2.5 eV on Fe)", "before_relaxation": {"source": "a measured one from the Crystallography Open Database", "space_group": "P-1", "cell": {"a": 6.698, "b": 8.976, "c": 11.678, "alpha": 97.2, "beta": 95.65, "gamma": 90.36}, "sites": [["Fe", "2i", 0.1442, 0.4128, 0.4361], ["Fe", "2i", 0.225, 0.4259, 0.7369], ["H", "2i", 0.03, 0.23, 0.81], ["H", "2i", 0.05, 0.82, 0.47], ["H", "2i", 0.05, 0.85, 0.61], ["H", "2i", 0.12, 0.14, 0.71], ["H", "2i", 0.16, 0.92, 0.79], ["H", "2i", 0.2, 0.79, 0.04], ["H", "2i", 0.3, 0.12, 0.28], ["H", "2i", 0.32, 0.38, 0.96], ["H", "2i", 0.32, 0.96, 0.73], ["H", "2i", 0.34, 0.88, 0.15], ["H", "2i", 0.39, 0.01, 0.36], ["H", "2i", 0.44, 0.63, 0.68], ["H", "2i", 0.48, 0.38, 0.2], ["H", "2i", 0.48, 0.68, 0.12], ["S", "2i", 0.0794, 0.3322, 0.1508], ["S", "2i", 0.4461, 0.7113, 0.4325], ["O", "2i", 0.0272, 0.2039, 0.4606], ["O", "2i", 0.0353, 0.525, 0.8415], ["O", "2i", 0.0473, 0.793, 0.9066], ["O", "2i", 0.0482, 0.2375, 0.7333], ["O", "2i", 0.1119, 0.4863, 0.5955], ["O", "2i", 0.1465, 0.3038, 0.2719], ["O", "2i", 0.1879, 0.9551, 0.7339], ["O", "2i", 0.259, 0.3523, 0.0931], ["O", "2i", 0.2616, 0.7815, 0.1249], ["O", "2i", 0.2922, 0.5919, 0.3889], ["O", "2i", 0.3537, 0.8542, 0.4589], ["O", "2i", 0.3945, 0.3831, 0.8872], ["O", "2i", 0.3971, 0.0355, 0.2786], ["O", "2i", 0.4085, 0.615, 0.7519], ["O", "2i", 0.4182, 0.2809, 0.6609], ["O", "2i", 0.4341, 0.3321, 0.463]]}}, "values": {"formation_energy_eV_per_atom": -1.301, "energy_above_hull_meV_per_atom": 0, "band_gap_eV": 2.82, "gap_is_direct": false, "least_direct_gap_eV": 2.85, "density_g_per_cm3": 2.29, "volume_Å3_per_atom": 9.49, "magnetic_order": "ferrimagnetic", "kind_of_order_is_decided_in_this_method": true, "net_moment_μB_per_formula_unit": 0.0, "dimensions_of_bonding": 1, "is_polar": false, "nearest_neighbours_Å": {"H–O": 0.97, "S–O": 1.45, "Fe–O": 1.89}, "neighbours": {"Fe1 and Fe2": "6 O at 1.89 to 2.08 Å [FeO₆ octahedron, angles 79 to 100°]", "H1, H3, H4, H8, H9, H10, H13 and H14": "1 O at 0.98 to 1.00 Å, facing 1 O at 1.64 to 1.73 Å (O–H···O 166 to 178°)", "H2": "1 O at 0.97 Å, facing 1 O at 2.12 Å (O–H···O 126°)", "H5, H6, H7, H11 and H12": "1 O at 0.97 to 0.98 Å, facing 1 O at 1.79 to 1.85 Å (O–H···O 163 to 175°)", "S1 and S2": "4 O at 1.45 to 1.51 Å", "O1, O4, O12 and O14": "2 H at 0.97 to 1.00 Å (106 to 109° apart) and 1 Fe at 2.04 to 2.07 Å", "O2, O6, O10, O15 and O16": "1 S at 1.48 to 1.51 Å and 1 Fe at 2.00 to 2.08 Å (S–O–Fe 130 to 139°)", "O3, O8 and O11": "1 S at 1.45 to 1.46 Å", "O5": "3 Fe (1 at 1.89, 1 at 1.92 and 1 at 1.95 Å)", "O7, O9 and O13": "2 H at 0.97 to 0.99 Å (106 to 107° apart)"}, "shortest_distances_of_other_pairs_Å": {"Fe–Fe": 2.87}, "lowest_mixture_of_other_formulas": [{"formula": "Fe2(SO4)3·11H2O", "space_group": "P-1", "share_of_atoms": 0.588, "formation_energy_eV_per_atom": -1.269}, {"formula": "Fe3H9S2O15", "space_group": "P1", "share_of_atoms": 0.341, "formation_energy_eV_per_atom": -1.393, "structure_is_from": "the Materials Project"}, {"formula": "H2O", "space_group": "R-3", "share_of_atoms": 0.071, "formation_energy_eV_per_atom": -1.085, "structure_is_from": "the Materials Project"}], "energy_above_that_mixture_meV_per_atom": -3}, "measured": ["Measured at 296 K: a = 6.655 Å, b = 8.920 Å, c = 11.605 Å, α = 97.26°, β = 95.63° and γ = 90.38° (Mereiter, The Cambridge Structural Database, 2018; COD 9017474). The relaxed volume is 5.1% smaller. In the measured cell, the relaxed fractional coordinates put every atom within 0.27 Å of its measured place.", "The calculation began from the structure of COD 9008150 (Süsse, Zeitschrift für Kristallographie 127, 261, 1968).", "Measured: density 2.2 g/cm³ (amarantite, measured specific gravity).", "Measured: density 2.2 g/cm³ (amarantite, 298 K).", "Measured: volume 10.19 Å³/atom (diffraction).", "Measured: volume 10.00 Å³/atom (296 K, diffraction)."], "notes_on_the_results": {"notes": ["DFT reaches this structure both by itself and after a learned potential has taken the relaxation's first steps. No distortion of lower symmetry was looked for, except any that an order of spins or orbitals brings, so the crystal may be unstable against one.", "Its volume ends 7% smaller than in the measured structure from which it began. The calculation leaves out thermal and zero-point expansion.", "Through its 6 O, Fe1 shares an edge with 1 Fe, and corners with 2 Fe (Fe–O–Fe 128 to 131°) and 3 S. Through its 6 O, Fe2 shares corners with 2 Fe (Fe–O–Fe 128 to 131°) and 2 S. Through its 4 O, S1 shares corners with 2 Fe. Through its 4 O, S2 shares corners with 3 Fe.", "The strongest bonds, judged by their lengths, form chains and separate H₂O groups, and the shortest contact between those is H–O at 1.64 Å. Between atoms other than H it is O–O at 2.63 Å.", "The relaxed crystal is itself among the listed phases, one from the Materials Project, and the Materials Project or the COD lists a sample in its space group.", "Its opposed Fe moments are equal, as in an antiferromagnet, and it counts as ferrimagnetic only because no symmetry relates their sites.", "Occupations of the d shells' natural orbitals, out of 1 for each spin, with U = 2.5 eV on Fe: Fe1, majority 1.00 × 3, 0.99 × 2 and minority 0.28, 0.21, 0.11, 0.09, 0.08; Fe2, majority 1.00, 0.99 × 4 and minority 0.26, 0.21, 0.11, 0.10, 0.06.", "The band gap is indirect, from Γ to the zone-boundary point k = (0.5, −0.5, 0). Both edges of the gap belong to the spin of the negative moments. The least direct gap within one spin lies at the zone-boundary point k = (0.5, 0.5, −0.5). Here k is in the reciprocal axes of the conventional cell."]}, "run_times": {"relaxation_and_ground_state": ["The learned potential PET-OMat, first guess at the structure, which DFT may not use (68 atoms): 31 s on 4 vCPUs (AMD EPYC).", "r²SCAN+U+rVV10 single point, 43 runs: from 12 s (68 atoms, 18 k-points, light settings) to 50 s (136 atoms, 12 k-points, spin-polarised, light settings) on 16 vCPUs (AMD EPYC), summing to 18 min.", "r²SCAN+U+rVV10 relaxation, 7 runs (spin-polarised): from 36 s (68 atoms, 12 k-points, 8 steps) to 2.2 min (136 atoms, 8 k-points, 10 steps) on 16 vCPUs (AMD EPYC), summing to 10 min.", "r²SCAN+U+rVV10 single point with band energies, 2 runs (68 atoms, 72 k-points, spin-polarised): 98 s (bands at 58 k-points) and 2.3 min (bands at 96 k-points) on 16 vCPUs (AMD EPYC).", "Together these used 8.7 vCPU-hours."]}}